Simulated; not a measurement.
{"formula": "ZrNiRhAu", "space_group": "Pmmm", "property": "orbital make-up of the electronic states", "method": {"name": "r²SCAN, with Löwdin's projections of the states", "program": "our DFT code", "known_error": "In our tests on 61 crystals, our DFT code and VASP agreed within 0.05 eV on a centre and 1 point on a share nine times in ten, but another choice of orbitals often changes a share by 10 to 60% of itself, and typically moves a centre by 0.1 eV, or by 0.3 for an early metal's d and 0.7 for a metal's p."}, "notes": ["Our DFT code projects the states on free atoms' orbitals, made orthogonal by Löwdin's method, and our own script averages over energy, so counts and shares are approximate.", "A shell's centre is the mean energy of the middle 80% of its filled states, over all its element's atoms, and its marks are the means around their 10% and 90% points. Its count includes its share of the bonds, so a formally empty shell has one too.", "Energies are from the Fermi level, and states are counted down to −12 eV, or −17 for Zr 4d. A shell may have gaps between its marks, so its centre is a mean and needn't be a level. Weight in a distant band can pull a mark far out, and the centre too.", "Densities of states are of both spins, and are converged to about 5%, except beside narrow peaks and in dips. Those at the Fermi level are averaged over about 0.1 eV, so beside a steep edge they take in its tail.", "The rest of the states lies in shells that aren't named, such as most elements' outer s, or in no orbital, as between the atoms. Most metals' empty p shells aren't projected on, so their neighbours' counts and shares take in part of that weight.", "These states are calculated without spin–orbit coupling, which would split Au 5d."], "values": {"filled_shells": {"Zr 4d": {"electrons_per_atom": 3.0, "centre_eV": -3.86, "lower_mark_eV": -6.8, "upper_mark_eV": -1.6}, "Ni 3d": {"electrons_per_atom": 8.9, "centre_eV": -2.2, "lower_mark_eV": -3.8, "upper_mark_eV": -1.3}, "Rh 4d": {"electrons_per_atom": 8.4, "centre_eV": -3.32, "lower_mark_eV": -5.7, "upper_mark_eV": -1.6}, "Au 5d": {"electrons_per_atom": 9.5, "centre_eV": -6.05, "lower_mark_eV": -6.9, "upper_mark_eV": -3.5}}, "states_at_the_fermi_level_per_eV_per_atom": 0.15, "mean_states_per_eV_per_atom_in_ranges_from_the_fermi_level": {"−1.5 to 0 eV": 0.46, "−0.3 to 0 eV": 0.073, "0 to 0.3 eV": 0.38, "0 to 1.5 eV": 1.06}, "shares_at_the_fermi_level_percent": {"Zr 4d": 29, "Ni 3d": 25, "Rh 4d": 7, "Au 5d": 4, "the rest": 34}, "states_at_the_fermi_level_per_eV_per_atom_of_its_element": {"Zr 4d": 0.17, "Ni 3d": 0.15, "Rh 4d": 0.042, "Au 5d": 0.026}}, "structure": {"cell": {"a": 3.732, "b": 3.929, "c": 4.172}, "sites": [["Zr", "1a", 0, 0, 0], ["Ni", "1d", 0.5, 0, 0.5], ["Rh", "1f", 0.5, 0.5, 0], ["Au", "1g", 0, 0.5, 0.5]], "relaxed_in": "r²SCAN", "starting_structure": "a calculated one from the Alexandria database"}, "ground_state": {"method": "r²SCAN", "program": "our DFT code", "energy_above_hull_meV_per_atom": 21, "magnetic_order": "none"}, "notes_on_the_results": {"notes": ["Within 1.5 eV of the Fermi level the density of states, per eV and atom and averaged over about 0.1 eV, is highest (1.68) at +0.55 eV. It stays above half of that from +0.28 to +1.38 eV. Within 1.5 eV of the Fermi level it is lowest (0.046) at −0.35 eV."]}, "run_times": {"this_property": ["Our DFT code, r²SCAN single point with density of states (4 atoms, 810 k-points, 4,896-point k-mesh for the density of states): 52 s on 4 vCPUs (Intel Xeon)."]}}